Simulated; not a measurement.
{"formula": "Sr4Pd2Ga3", "space_group": "C2/m", "property": "plasma frequency and Fermi velocity", "method": {"name": "r²SCAN", "program": "The DFT code and BoltzTraP2 26.3.1", "known_error": "In our tests on 28 metals, its plasma frequencies missed the measured ones by 13% in the median and were mostly too high, most of all in the magnets Fe and FeSn, at 1.7 and 2.6 times the measured."}, "notes": ["BoltzTraP2 interpolated the bands from 5007 irreducible k-points. The sums over the Fermi surface are at 300 K, without spin–orbit coupling. The plasma frequency is Drude's, unscreened. All electrons are taken to have one mean free path λ, which isn't calculated. Correlations that make electrons heavier are left out."], "structure": {"cell": {"a": 16.809, "b": 4.115, "c": 7.591, "beta": 109.32}, "sites": [["Sr", "4i", 0.2314, 0, 0.1899], ["Sr", "4i", 0.4242, 0, 0.6136], ["Pd", "4i", 0.4129, 0, 0.0475], ["Ga", "2a", 0, 0, 0], ["Ga", "4i", 0.0976, 0, 0.7551]], "relaxed_in": "r²SCAN", "starting_structure": "a calculated one from the Alexandria database"}, "values": {"plasma_frequency_eV": 2.93, "rms_fermi_velocity_1e5_m_per_s": 4.44, "resistivity_times_mean_free_path_1e-16_ohm_m2": 28.3, "lowest_plasma_frequency_eV": 2.3, "highest_plasma_frequency_eV": 3.79, "resistivity_times_mean_free_path_along_best_axis_1e-16_ohm_m2": 19.1, "resistivity_times_mean_free_path_along_worst_axis_1e-16_ohm_m2": 41.1}, "ground_state": {"method": "r²SCAN", "program": "dft", "energy_above_hull_meV_per_atom": 84, "magnetic_order": "none"}, "notes_on_the_results": {"notes": ["The plasma frequency is 3.79 eV along b, 2.45 at 7° from c and 2.30 at 7° from the normal to the bc plane, with a root mean square of 2.93. On their own k-mesh, these sums have 0.46 states per eV and atom at the Fermi level.", "The resistivity times λ is 19.1 × 10⁻¹⁶ Ω m² along b, 33.9 at 8° from c and 41.1 at 8° from the normal to the bc plane, with a harmonic mean of 28.3."]}, "run_times": {"this_property": ["r²SCAN single point with band energies, 11 runs (9 atoms, 200 k-points): from 12 s (bands at 112 k-points) to 57 s (bands at 1,897 k-points) on 16 vCPUs (AMD EPYC), summing to 5.0 min.", "BoltzTraP2, band interpolation and Boltzmann transport, 4 runs (9 atoms, 6 bands): from 4 s (112 irreducible k-points) to 20 s (1,897 irreducible k-points) on 4 vCPUs (AMD EPYC), summing to 33 s.", "BoltzTraP2, band interpolation and Boltzmann transport (9 atoms, 6 bands, 5,007 irreducible k-points): 64 s on 32 vCPUs (Intel Xeon).", "Together these used 1.9 vCPU-hours."]}}